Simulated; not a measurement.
{"formula": "HgZnTe2", "space_group": "I-42d", "property": "second-order optical susceptibility", "method": {"name": "r²SCAN perturbation theory to third order, for the electrons at low frequency with the ions held, on the structure from r²SCAN+rVV10", "program": "The DFT code, with our own scripts for the figures over directions", "known_error": "The error of these figures isn't known, since our tests against measurement counted no such run."}, "notes": ["The response has local fields but no excitons, and keeps r²SCAN's own gap, which is about 0.6 eV on its k-mesh, though a mesh can miss the band edges.", "A direction in square brackets is a lattice vector's.", "If spin–orbit coupling, which this response leaves out, makes the real gap narrower than r²SCAN's is without it, the electrons' response is probably larger, and if it closes or inverts the gap these values don't hold.", "The remaining notes are on the crystal's structure and ground state.", "The ground state's two gaps alone don't show whether spin–orbit coupling has inverted the bands.", "Without spin–orbit coupling, a narrow gap in r²SCAN+rVV10 of a compound of Sb, Te, Hg or Tl can be too wide as well as too narrow.", "With spin–orbit coupling a gap in r²SCAN+rVV10 is usually too narrow, unless the bands are inverted, so it needn't be nearer the real one than the gap without."], "caution": "Some of these results are doubtful; see the notes after them.", "structure": {"cell": {"a": 6.312, "c": 12.513}, "sites": [["Hg", "4a", 0, 0, 0], ["Zn", "4b", 0, 0, 0.5], ["Te", "8d", 0.2757, 0.25, 0.125]], "relaxed_in": "r²SCAN+rVV10", "starting_structure": "a calculated one from the Open Quantum Materials Database"}, "values": {"powder_d_pm_per_V": null, "largest_d_with_pump_and_harmonic_polarised_alike_pm_per_V": null}, "ground_state": {"method": "r²SCAN+rVV10", "program": "dft", "energy_above_hull_meV_per_atom": 3, "magnetic_order": "none"}, "notes_on_the_results": {"notes": ["This run failed a check, so its figures are only in these notes, as calculated, and aren't given as values. In r²SCAN+rVV10 the least direct gap is only 0.59 eV, which is too small for us to rely on a response of third order.", "d = χ⁽²⁾/2 in pm/V, with x, y and z along a, b and c: d₁₄ = +209, and symmetry gives the rest.", "Kurtz and Perry's root mean square over orientations, as for a powder, is 177 pm/V. With the pump and its harmonic polarised alike, d reaches 242 pm/V, along [221].", "The electrons' refractive index at low frequency is 3.231 for light polarised across c and 3.187 along it. Miller's ratio, the powder's d over the cube of the mean susceptibility of 9.34, is 0.217 pm/V. The run bounds its own numerical error at 0.04 pm/V in an entry of d."]}, "run_times": {"this_property": ["r²SCAN DFPT Raman tensors and χ⁽²⁾ with their ground state (8 atoms, 4×4×4 k-mesh, 7×7×7 k-mesh for the density and further k-points of its own for the field's response): 12 min on 16 vCPUs (AMD EPYC)."]}}